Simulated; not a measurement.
{"material": "amorphous Sc₀.₆Ga₀.₄O₁.₅ on monolayer WSe₂", "family": "amorphous insulators on monolayer channels", "design": {"channel": "WSe2", "host": "Sc", "guest": "Ga", "share": 0.4, "nitrogen": 0}, "what": "one periodic stack of amorphous Sc₀.₆Ga₀.₄O₁.₅ and monolayer WSe₂, with two interfaces", "formula": "Ga21Sc31W12H8O82Se24", "method": "A stack is periodic, with one perfect trigonal prismatic sheet of 12 formula units between the two faces of a film of the insulator. The film was melted and quenched alone by the learned potential PET-MAD, with every mass set to 25 u, and four hydrogens on each face, which extra anions balance (two H₂O in an oxide). Restraints kept it within 21 Å, the anions apart, and each hydrogen on an anion near its face. That potential, with D3's dispersion, laid the sheet on the film and set the stack's height. Then r²SCAN+rVV10 relaxed its atoms for up to about eight steps at Γ, and r²SCAN at one other k-point lined up the sheet and the film's middle by the potentials at their atoms. The insulator's edges are medians over 6 cells of the glass alone, which PET-MAD quenched and r²SCAN relaxed. They are from PBE0 with 1/ε∞ of exact exchange, in one snapshot of PET-MAD's zero-point and 300 K vibrations. The sheet is cut from the 2H crystal, as r²SCAN+rVV10 relaxes that. Its edges are the free sheet's in HSE06, each moved as spin–orbit coupling moves r²SCAN's. The code is our DFT code, but for the crystal, the spin–orbit shifts and the glass's ε∞, which are VASP's.", "check_against_measurements": {"summary": "This method failed its check, against 20 barriers for holes by photoemission on MoS₂ and WS₂ of one or more layers. A change of insulator was 1.31 eV off (root mean square), where 0.5 was allowed and predicting no change gives 1.28. The values were 1.0 eV off, and the worst, one each of TiO₂ and ZnO, 2.5 eV. Three changes of channel on silica were 0.95 eV off, against 0.57. Six conduction edges by internal photoemission were from 0.4 eV too low to 1.4 eV too high. These figures are from before hydrogen was tethered to the anions in the melt. The channel's gap, which the barrier for electrons subtracts, is unchecked, as are the density, the permittivity and the bonds.", "properties": {}}, "caveats": ["The barriers rest on the dipoles of the film's faces, which the potential and the assumed amount of hydrogen set, and the standard errors leave that out. The potential feels no long-range field, and nothing keeps a film unpolarised. So a stack's barriers are for the film's middle, between faces whose own can differ by 2 eV. An insulator that is grown on a sheet may meet it quite differently, and its screening of the sheet's gap isn't included.", "A stack has a gap if r²SCAN gives it over 0.3 eV at its one k-point. The others are averaged in, and the mean is unsound if they are the majority.", "By our own rule, a cell is partly crystallised if its cations' strongest Bragg peak is over half a perfect crystal's. Glassy ones have 0.15 to 0.4 of it, and some lie between.", "The hybrid's gaps of these glasses can miss those of real films by about 2 eV either way. Silica's is 9.9 eV against a measured 8.9 (Afanas'ev and Stesmans, 2000).", "The quick quench leaves defects in some films, such as molecules of water, or silicon with under four anions."], "this_stack": {"electron_barrier_ev": 0.675, "hole_barrier_ev": 2.99, "r2scan_gap_at_one_k_point_ev": 2.273}, "mean_of_all_stacks": {"electron_barrier_ev": 1.123, "hole_barrier_ev": 2.538, "percent_with_a_gap": 100.0}, "partly_crystallised": false, "strongest_bragg_peak_of_the_cations": 0.333, "closest_pair_across_without_hydrogen": {"atoms": "Se–O", "angstrom": 2.96}, "hydrogens_on_no_anion": 0, "oxygens_with_two_or_more_hydrogens": 1, "quench_ps": 15.0, "structure_from_learned_potential": {"lattice_angstrom": [[11.424, 0.0, 0.0], [-5.712, 9.894, 0.0], [0.0, 0.0, 25.024]], "sites_fractional": [["W", 0.1672, 0.6442, 0.0711], ["Se", 0.8341, 0.3129, 0.0055], ["Se", 0.8338, 0.3107, 0.1384], ["W", 0.3333, 0.978, 0.0707], ["Se", 0.9997, 0.6441, 0.0053], ["Se", 0.0028, 0.6473, 0.1382], ["W", 0.1667, 0.1454, 0.0707], ["Se", 0.8328, 0.8102, 0.0046], ["Se", 0.8344, 0.8131, 0.1378], ["W", 0.3332, 0.4777, 0.0715], ["Se", 0.0002, 0.1456, 0.0044], ["Se", 0.9991, 0.1432, 0.137], ["W", 0.4997, 0.8103, 0.0699], ["Se", 0.1671, 0.4775, 0.0049], ["Se", 0.1667, 0.478, 0.1381], ["W", 0.5003, 0.3119, 0.0723], ["Se", 0.1669, 0.9786, 0.0043], ["Se", 0.1669, 0.9792, 0.1365], ["W", 0.6674, 0.6451, 0.0721], ["Se", 0.3355, 0.3123, 0.0051], ["Se", 0.3322, 0.3108, 0.1381], ["W", 0.8328, 0.9776, 0.0704], ["Se", 0.5009, 0.6428, 0.0048], ["Se", 0.4996, 0.6454, 0.1377], ["W", 0.6674, 0.1449, 0.0712], ["Se", 0.3329, 0.8111, 0.0039], ["Se", 0.3345, 0.8109, 0.1364], ["W", 0.8351, 0.4788, 0.0728], ["Se", 0.5009, 0.1463, 0.0051], ["Se", 0.5001, 0.144, 0.1375], ["W", 0.0003, 0.8121, 0.0711], ["Se", 0.669, 0.4777, 0.0071], ["Se", 0.6672, 0.4789, 0.1391], ["W", 0.0003, 0.3116, 0.0716], ["Se", 0.6667, 0.9787, 0.004], ["Se", 0.6648, 0.9757, 0.1362], ["O", 0.2286, 0.0826, 0.5346], ["Ga", 0.5603, 0.9254, 0.3478], ["O", 0.4008, 0.1784, 0.6984], ["O", 0.8813, 0.8131, 0.7323], ["O", 0.96, 0.2645, 0.5569], ["Sc", 0.663, 0.727, 0.7429], ["O", 0.1079, 0.7262, 0.3095], ["O", 0.79, 0.6421, 0.496], ["Sc", 0.2721, 0.2573, 0.6672], ["O", 0.3846, 0.5217, 0.5605], ["Sc", 0.5654, 0.2889, 0.6434], ["O", 0.5835, 0.5586, 0.4141], ["O", 0.6385, 0.3438, 0.8055], ["Sc", 0.8796, 0.3638, 0.5996], ["O", 0.1883, 0.5788, 0.5633], ["Ga", 0.8808, 0.4001, 0.4553], ["Sc", 0.0786, 0.5437, 0.3417], ["Sc", 0.024, 0.0165, 0.7298], ["O", 0.9916, 0.3304, 0.6556], ["O", 0.2136, 0.8866, 0.6018], ["O", 0.6821, 0.0743, 0.5142], ["O", 0.1673, 0.9411, 0.7356], ["O", 0.6723, 0.4831, 0.5983], ["O", 0.8726, 0.8001, 0.3935], ["Sc", 0.0032, 0.2947, 0.73], ["O", 0.4749, 0.1182, 0.5849], ["O", 0.2421, 0.7494, 0.7001], ["O", 0.5622, 0.4879, 0.9], ["O", 0.4475, 0.8837, 0.5498], ["O", 0.9015, 0.0933, 0.7027], ["Sc", 0.9165, 0.0225, 0.2807], ["Sc", 0.3015, 0.9563, 0.6804], ["Ga", 0.1641, 0.4016, 0.5551], ["Sc", 0.0772, 0.6889, 0.5806], ["O", 0.1757, 0.2763, 0.5997], ["Sc", 0.5086, 0.5371, 0.6195], ["O", 0.7788, 0.0948, 0.2432], ["O", 0.6973, 0.4326, 0.6977], ["Sc", 0.8132, 0.6079, 0.6497], ["O", 0.413, 0.8059, 0.3066], ["Ga", 0.1947, 0.624, 0.4717], ["O", 0.0096, 0.0276, 0.8117], ["O", 0.6149, 0.3579, 0.344], ["Sc", 0.8436, 0.225, 0.3502], ["O", 0.7046, 0.2307, 0.6319], ["O", 0.0948, 0.0572, 0.6509], ["O", 0.6449, 0.7268, 0.562], ["Sc", 0.0591, 0.9535, 0.5815], ["Ga", 0.6065, 0.0684, 0.5801], ["Ga", 0.1661, 0.0063, 0.4643], ["Sc", 0.6836, 0.6974, 0.3534], ["O", 0.3234, 0.4675, 0.4028], ["O", 0.7518, 0.9029, 0.4744], ["Ga", 0.6865, 0.4726, 0.5242], ["Ga", 0.7744, 0.3959, 0.7542], ["O", 0.6407, 0.1004, 0.3249], ["Sc", 0.4431, 0.5267, 0.4692], ["O", 0.2127, 0.7539, 0.809], ["Sc", 0.4601, 0.4004, 0.3629], ["O", 0.4968, 0.9661, 0.4144], ["O", 0.7192, 0.6342, 0.8028], ["O", 0.1454, 0.4821, 0.7603], ["Sc", 0.6876, 0.8392, 0.6272], ["O", 0.1214, 0.8678, 0.4032], ["Ga", 0.2967, 0.8786, 0.4065], ["Ga", 0.7934, 0.4798, 0.3404], ["O", 0.4229, 0.3823, 0.7969], ["O", 0.3785, 0.4587, 0.6833], ["Sc", 0.9764, 0.1551, 0.6251], ["Ga", 0.9911, 0.7935, 0.3335], ["Ga", 0.285, 0.8555, 0.2915], ["O", 0.0504, 0.3384, 0.3616], ["Sc", 0.9545, 0.7165, 0.4485], ["Sc", 0.3885, 0.6284, 0.3458], ["O", 0.4623, 0.6613, 0.7592], ["O", 0.4734, 0.7297, 0.6319], ["O", 0.9384, 0.76, 0.5974], ["Sc", 0.4402, 0.7836, 0.7048], ["O", 0.8062, 0.4041, 0.5208], ["O", 0.0634, 0.4426, 0.4631], ["Sc", 0.1275, 0.3063, 0.4288], ["O", 0.0895, 0.6952, 0.4993], ["O", 0.0514, 0.9655, 0.3073], ["Ga", 0.8536, 0.0966, 0.517], ["Sc", 0.5493, 0.1758, 0.3806], ["O", 0.9489, 0.5472, 0.6291], ["O", 0.809, 0.257, 0.7469], ["Sc", 0.5611, 0.8879, 0.472], ["Ga", 0.7985, 0.8007, 0.52], ["O", 0.2899, 0.9412, 0.2309], ["O", 0.0232, 0.8263, 0.8359], ["Ga", 0.1271, 0.6297, 0.7498], ["O", 0.5063, 0.5672, 0.3155], ["O", 0.8576, 0.051, 0.3516], ["Ga", 0.3861, 0.6914, 0.5645], ["O", 0.3038, 0.9607, 0.4737], ["O", 0.1249, 0.1085, 0.4171], ["Sc", 0.3348, 0.2837, 0.5427], ["O", 0.5087, 0.3967, 0.5034], ["O", 0.8928, 0.408, 0.312], ["O", 0.4881, 0.9839, 0.6984], ["Ga", 0.3406, 0.9775, 0.546], ["O", 0.9423, 0.1604, 0.4546], ["O", 0.3889, 0.6856, 0.4848], ["Sc", 0.7029, 0.0819, 0.697], ["O", 0.7556, 0.262, 0.4124], ["Ga", 0.1586, 0.3392, 0.301], ["O", 0.6528, 0.8825, 0.7113], ["O", 0.3416, 0.9932, 0.3441], ["O", 0.6714, 0.6705, 0.6681], ["Ga", 0.2005, 0.9159, 0.8052], ["O", 0.2755, 0.2783, 0.3208], ["O", 0.2193, 0.5247, 0.2994], ["O", 0.8931, 0.9888, 0.57], ["O", 0.0343, 0.2124, 0.2585], ["O", 0.577, 0.7939, 0.384], ["O", 0.4253, 0.3261, 0.6127], ["O", 0.3975, 0.2095, 0.3981], ["O", 0.8234, 0.6416, 0.3144], ["O", 0.3431, 0.0686, 0.8259], ["O", 0.1635, 0.251, 0.7347], ["O", 0.9909, 0.8942, 0.4953], ["O", 0.2368, 0.6898, 0.4004], ["O", 0.94, 0.5769, 0.7623], ["Sc", 0.23, 0.0982, 0.3506], ["Ga", 0.5911, 0.471, 0.831], ["O", 0.2348, 0.3501, 0.4965], ["O", 0.913, 0.5431, 0.4052], ["Sc", 0.9081, 0.9875, 0.4164], ["O", 0.7155, 0.0248, 0.6209], ["O", 0.7402, 0.8324, 0.2833], ["Sc", 0.3218, 0.4614, 0.7561], ["Ga", 0.8998, 0.7108, 0.7846], ["Sc", 0.4405, 0.2193, 0.7787], ["H", 0.694, 0.7706, 0.2544], ["H", 0.3795, 0.0159, 0.2247], ["H", 0.7077, 0.0962, 0.2657], ["H", 0.8468, 0.1871, 0.2346], ["H", 0.6396, 0.5662, 0.9146], ["H", 0.1858, 0.7128, 0.8439], ["H", 0.0076, 0.9112, 0.8333], ["H", 0.0686, 0.1063, 0.8323]]}, "structure_after_r2scan": {"lattice_angstrom": [[11.424, 0.0, 0.0], [-5.712, 9.894, 0.0], [0.0, 0.0, 25.024]], "sites_fractional": [["W", 0.1476, 0.6044, 0.0654], ["Se", 0.8152, 0.2721, 0.9987], ["Se", 0.8142, 0.2709, 0.1321], ["W", 0.3134, 0.9371, 0.0649], ["Se", 0.9805, 0.6038, 0.9987], ["Se", 0.982, 0.6058, 0.1325], ["W", 0.1479, 0.104, 0.0649], ["Se", 0.8137, 0.7699, 0.9982], ["Se", 0.8142, 0.7712, 0.1317], ["W", 0.3139, 0.437, 0.0655], ["Se", 0.9811, 0.1045, 0.9984], ["Se", 0.9805, 0.1023, 0.1317], ["W", 0.4792, 0.7699, 0.0646], ["Se", 0.1473, 0.4372, 0.9988], ["Se", 0.1475, 0.4376, 0.1323], ["W", 0.4809, 0.2714, 0.0653], ["Se", 0.1473, 0.9375, 0.9979], ["Se", 0.1472, 0.9373, 0.1317], ["W", 0.6471, 0.6036, 0.0654], ["Se", 0.3147, 0.2714, 0.9983], ["Se", 0.3137, 0.2703, 0.1322], ["W", 0.8132, 0.9368, 0.0646], ["Se", 0.4797, 0.6034, 0.9988], ["Se", 0.4803, 0.6044, 0.1321], ["W", 0.6483, 0.1041, 0.0647], ["Se", 0.3129, 0.7704, 0.998], ["Se", 0.3141, 0.7712, 0.1318], ["W", 0.8151, 0.4381, 0.0661], ["Se", 0.4811, 0.1047, 0.9983], ["Se", 0.482, 0.1045, 0.1308], ["W", 0.981, 0.7712, 0.065], ["Se", 0.6492, 0.4366, 0.9996], ["Se", 0.6474, 0.4378, 0.1326], ["W", 0.9809, 0.2707, 0.0655], ["Se", 0.6465, 0.9368, 0.9978], ["Se", 0.645, 0.935, 0.1309], ["O", 0.2339, 0.0944, 0.5365], ["Ga", 0.5704, 0.9354, 0.3499], ["O", 0.4036, 0.189, 0.7002], ["O", 0.8857, 0.8297, 0.7349], ["O", 0.962, 0.2726, 0.5593], ["Sc", 0.6675, 0.7401, 0.7444], ["O", 0.117, 0.7413, 0.3103], ["O", 0.7969, 0.6505, 0.4982], ["Sc", 0.2769, 0.2698, 0.6691], ["O", 0.3954, 0.5341, 0.5612], ["Sc", 0.5694, 0.2986, 0.6446], ["O", 0.59, 0.5642, 0.4166], ["O", 0.6445, 0.3577, 0.8073], ["Sc", 0.8831, 0.3737, 0.6011], ["O", 0.194, 0.5884, 0.5667], ["Ga", 0.8881, 0.4049, 0.4555], ["Sc", 0.0841, 0.5595, 0.3423], ["Sc", 0.0305, 0.0307, 0.7323], ["O", 0.9936, 0.3401, 0.6576], ["O", 0.219, 0.8991, 0.6033], ["O", 0.6863, 0.0828, 0.5153], ["O", 0.1704, 0.9504, 0.7379], ["O", 0.6786, 0.4914, 0.5993], ["O", 0.8786, 0.8109, 0.3972], ["Sc", 0.0062, 0.3065, 0.7324], ["O", 0.4808, 0.1301, 0.5856], ["O", 0.2464, 0.7616, 0.7004], ["O", 0.5658, 0.5108, 0.8991], ["O", 0.4519, 0.8937, 0.5517], ["O", 0.906, 0.1049, 0.7048], ["Sc", 0.9128, 0.0258, 0.2846], ["Sc", 0.3056, 0.9683, 0.6824], ["Ga", 0.1611, 0.4092, 0.5547], ["Sc", 0.0848, 0.7001, 0.5828], ["O", 0.1808, 0.2909, 0.6014], ["Sc", 0.5139, 0.5486, 0.6217], ["O", 0.7667, 0.0697, 0.238], ["O", 0.7001, 0.4421, 0.6989], ["Sc", 0.818, 0.6174, 0.6506], ["O", 0.4215, 0.8159, 0.3097], ["Ga", 0.2, 0.6347, 0.473], ["O", 0.0216, 0.0443, 0.8142], ["O", 0.6219, 0.3694, 0.3442], ["Sc", 0.8567, 0.2382, 0.3439], ["O", 0.7087, 0.2404, 0.6332], ["O", 0.1014, 0.071, 0.6533], ["O", 0.6524, 0.7374, 0.5643], ["Sc", 0.0658, 0.9652, 0.5836], ["Ga", 0.6094, 0.0765, 0.581], ["Ga", 0.1721, 0.0164, 0.4663], ["Sc", 0.6893, 0.7054, 0.3574], ["O", 0.3305, 0.4768, 0.4052], ["O", 0.7579, 0.9115, 0.4776], ["Ga", 0.6915, 0.4794, 0.525], ["Ga", 0.7791, 0.4095, 0.7558], ["O", 0.6488, 0.1079, 0.3239], ["Sc", 0.4502, 0.5372, 0.4714], ["O", 0.2166, 0.7657, 0.8093], ["Sc", 0.4647, 0.4094, 0.3639], ["O", 0.504, 0.9783, 0.4155], ["O", 0.724, 0.6455, 0.8026], ["O", 0.1493, 0.4951, 0.7609], ["Sc", 0.6933, 0.8502, 0.6291], ["O", 0.1266, 0.8771, 0.4046], ["Ga", 0.304, 0.8906, 0.4074], ["Ga", 0.8002, 0.49, 0.3419], ["O", 0.4284, 0.3951, 0.7972], ["O", 0.3825, 0.471, 0.6849], ["Sc", 0.9827, 0.1671, 0.6275], ["Ga", 0.0001, 0.806, 0.3362], ["Ga", 0.2956, 0.8663, 0.2913], ["O", 0.0553, 0.3575, 0.3676], ["Sc", 0.9604, 0.7248, 0.4506], ["Sc", 0.3927, 0.6384, 0.3485], ["O", 0.4663, 0.6737, 0.7595], ["O", 0.4789, 0.7399, 0.6332], ["O", 0.9436, 0.7711, 0.5987], ["Sc", 0.4448, 0.7957, 0.7057], ["O", 0.8116, 0.4117, 0.5209], ["O", 0.071, 0.4515, 0.4692], ["Sc", 0.135, 0.3146, 0.4307], ["O", 0.0976, 0.7074, 0.5016], ["O", 0.0542, 0.9767, 0.3095], ["Ga", 0.8568, 0.1033, 0.5197], ["Sc", 0.5598, 0.1863, 0.3792], ["O", 0.9541, 0.558, 0.6306], ["O", 0.8122, 0.2696, 0.7482], ["Sc", 0.5671, 0.8972, 0.4727], ["Ga", 0.8057, 0.8086, 0.5226], ["O", 0.3095, 0.9513, 0.2296], ["O", 0.0275, 0.8389, 0.8378], ["Ga", 0.1307, 0.642, 0.7501], ["O", 0.5122, 0.5782, 0.3187], ["O", 0.8592, 0.058, 0.356], ["Ga", 0.3908, 0.6998, 0.5662], ["O", 0.3098, 0.9719, 0.4749], ["O", 0.1329, 0.1188, 0.4188], ["Sc", 0.3397, 0.2961, 0.5452], ["O", 0.5133, 0.4045, 0.5054], ["O", 0.9017, 0.4249, 0.3114], ["O", 0.4931, 0.9967, 0.6991], ["Ga", 0.346, 0.9887, 0.5473], ["O", 0.9532, 0.1691, 0.4594], ["O", 0.394, 0.6964, 0.4866], ["Sc", 0.7077, 0.0944, 0.6981], ["O", 0.7672, 0.2726, 0.4096], ["Ga", 0.156, 0.3497, 0.3053], ["O", 0.6571, 0.8945, 0.7118], ["O", 0.3463, 0.0018, 0.3445], ["O", 0.6778, 0.6816, 0.67], ["Ga", 0.2047, 0.9278, 0.8079], ["O", 0.2715, 0.2868, 0.3233], ["O", 0.2243, 0.5349, 0.302], ["O", 0.8995, 0.9997, 0.5732], ["O", 0.0061, 0.2244, 0.2714], ["O", 0.5811, 0.8028, 0.3886], ["O", 0.43, 0.3375, 0.6151], ["O", 0.4053, 0.2184, 0.3974], ["O", 0.8315, 0.6541, 0.3191], ["O", 0.3484, 0.0812, 0.8268], ["O", 0.1676, 0.2642, 0.7363], ["O", 0.9978, 0.904, 0.4978], ["O", 0.2428, 0.7006, 0.402], ["O", 0.9442, 0.5916, 0.7617], ["Sc", 0.2356, 0.1072, 0.3516], ["Ga", 0.5959, 0.4844, 0.8316], ["O", 0.2406, 0.3618, 0.4984], ["O", 0.9228, 0.5528, 0.4069], ["Sc", 0.9145, 0.9972, 0.4201], ["O", 0.7193, 0.0349, 0.6221], ["O", 0.7377, 0.8393, 0.289], ["Sc", 0.3254, 0.4735, 0.7578], ["Ga", 0.9052, 0.7251, 0.7861], ["Sc", 0.4459, 0.2317, 0.78], ["H", 0.6808, 0.7894, 0.2593], ["H", 0.4033, 0.0151, 0.2224], ["H", 0.6984, 0.0768, 0.26], ["H", 0.8293, 0.1615, 0.2262], ["H", 0.6444, 0.5881, 0.9139], ["H", 0.2007, 0.7256, 0.8444], ["H", 0.0132, 0.9243, 0.8361], ["H", 0.0766, 0.1229, 0.8356]]}, "definitions": "The barrier for holes is the channel's valence edge less the insulator's, and that for electrons is the insulator's conduction edge less the channel's. By our own rule, the glass's valence edge passes over one filled level for every 20 anions, which in oxides usually puts it 0.2 to 0.7 eV under the highest, and with nitrogen can put it further. Its conduction edge passes over up to as many empty levels that are spread over fewer than ten atoms.", "run_times": ["r²SCAN and HSE06 on the channel in our DFT code, 2 runs (3 to 12 atoms): 24 to 45 s each on 16 vCPUs (AMD EPYC, Intel Xeon).", "melt, quench and vibrations of the glass with PET-MAD, 6 runs (115 atoms): 1,354 to 2,599 s each on 4 vCPUs (AMD EPYC, Intel Xeon).", "r²SCAN relaxation of the glass in our DFT code, 6 runs (115 atoms): 100 to 635 s each on 16 vCPUs (AMD EPYC, Intel Xeon).", "levels of the glass in our DFT code, once with HSE06 and twice with dielectric-dependent PBE0, 6 runs (115 atoms): 388 to 642 s each on 16 vCPUs (AMD EPYC).", "melt and quench of the film with PET-MAD, 16 runs (142 atoms): 1,538 to 1,865 s each on 4 vCPUs (AMD EPYC, Intel Xeon).", "relaxation of the sheet on the film with PET-MAD and D3, 16 runs (178 atoms): 248 to 851 s each on 4 vCPUs (AMD EPYC, Intel Xeon).", "r²SCAN+rVV10 relaxation of the stack in our DFT code, 16 runs (178 atoms): 82 to 169 s each on 16 vCPUs (AMD EPYC, Intel Xeon)."]}